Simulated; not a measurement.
{"material": "InSe on ZrNCl", "family": "stacked monolayers of unlike semiconductors", "design": {"first": "ZrNCl", "second": "InSe"}, "what": "The band offsets of one monolayer on another. The barrier for an electron is the second sheet's conduction edge less the first's, and for a hole the first's valence edge less the second's. Where a sheet's two faces are of different elements, the one named last faces the other sheet. A polar sheet's free structure may be given either way up. No sheet's stability was tested. Structures are Cartesian, in Å.", "method": "Each free sheet is relaxed in r²SCAN+rVV10 within its structure type, after a rough relaxation in PBEsol. Its band edges against the vacuum are HSE06's, with r²SCAN's shift by spin–orbit coupling. A slightly strained common cell, relaxed in r²SCAN+rVV10, adds the dipole that joining makes. It stands for a twisted or incommensurate stack, on which the spacing and binding depend. The sheets' mixing of states and screening of each other are left out, as are excitons, and an alloy is one ordered cell. All is in VASP, without spin polarisation.", "check_against_measurements": {"summary": "No barrier for electrons was scored against a measurement in this family. Five between dichalcogenides of Mo, W or Pt were missed by 0.07 eV on average (Baranowski 2017, Li 2021, Catanzaro 2023, Zhao 2024, Zhang 2025). The one that was found for another sheet, from MoS₂ into BN, is converted from two measurements for holes that disagree (Xing 2020, Huberich 2026), and the calculation is 1.3 eV under their mean. The barrier for holes failed its check, mostly through doubtful measurements that it missed by up to 2.8 eV, as from WSe₂ into SnS₂ (Zribi 2019). It was 0.4 to 0.5 eV too small into BN from three dichalcogenides (Ulstrup 2019, Sushko 2020, Magorrian 2022), and 0.4 too large from MoSe₂ into PbI₂ (Xiao 2020). From WS₂ into GaS it is 0.97 eV, against 0.58 for stoichiometric GaS and 0.92 for a sulphur-poor film (Lu 2021). The least change below is a guess from those misses. No binding energy was checked.", "properties": {"barrier for electrons": {"bar": "unchecked", "least_change_taken_as_resolved": "0.6 eV"}}, "failed": {"barrier for holes": "an error in a change of 1.12 eV, against a bar of 0.35 and 1.07 for predicting no change, mostly through three doubtful measurements among nine"}}, "caution": "Some of these results are doubtful; see the notes after them.", "first": {"name": "ZrNCl", "formula": "ZrNCl", "structure_type": "like β-ZrNCl", "edges_against_the_facing_vacuum_eV": {"r2SCAN": {"valence": -6.923, "conduction": -4.716}, "HSE06": {"valence": -7.365, "conduction": -4.481}, "HSE06_with_spin_orbit_shift": {"valence": -7.365, "conduction": -4.483}}, "edges_in_this_cell's_zone": ["Γ", "K"], "gap_eV": 2.881, "least_direct_gap_eV": 3.187, "vacuum_rise_from_far_to_facing_side_eV": -0.0, "before_relaxing": {"symbols": ["Cl", "Zr", "N", "N", "Zr", "Cl"], "cell": [[3.62, 0.0, 0.0], [-1.81, 3.135012, 0.0], [0.0, 0.0, 20.143708]], "positions": [[1.81, 1.045004, 7.0], [0.0, 0.0, 8.771854], [-0.0, 2.090008, 9.221854], [0.0, 0.0, 10.921854], [-0.0, 2.090008, 11.371854], [1.81, 1.045004, 13.143708]]}, "relaxed": {"symbols": ["Cl", "Zr", "N", "N", "Zr", "Cl"], "cell": [[3.605669, 0.0, 0.0], [-1.802835, 3.122601, 0.0], [0.0, 0.0, 20.232315]], "positions": [[1.802835, 1.040867, 7.0], [0.0, -0.0, 8.803427], [0.0, 2.081734, 9.259078], [0.0, -0.0, 10.973237], [0.0, 2.081734, 11.428889], [1.802835, 1.040867, 13.232315]]}}, "second": {"name": "InSe", "formula": "InSe", "structure_type": "like GaSe, with pairs of bonded cations", "edges_against_the_facing_vacuum_eV": {"r2SCAN": {"valence": -6.247, "conduction": -4.191}, "HSE06": {"valence": -6.51, "conduction": -4.098}, "HSE06_with_spin_orbit_shift": {"valence": -6.481, "conduction": -4.092}}, "edges_in_this_cell's_zone": ["0.26 Å⁻¹ from Γ", "Γ"], "gap_eV": 2.388, "least_direct_gap_eV": 2.426, "vacuum_rise_from_far_to_facing_side_eV": 0.0, "before_relaxing": {"symbols": ["Se", "In", "In", "Se"], "cell": [[4.0348, 0.0, 0.0], [-2.0174, 3.494239, 0.0], [0.0, 0.0, 19.238218]], "positions": [[0.0, 2.329493, 7.0], [0.0, 0.0, 8.199109], [0.0, 0.0, 11.039109], [0.0, 2.329493, 12.238218]]}, "relaxed": {"symbols": ["Se", "In", "In", "Se"], "cell": [[4.011502, 0.0, 0.0], [-2.005751, 3.474063, 0.0], [0.0, 0.0, 19.338105]], "positions": [[-0.0, 2.316042, 7.0], [-0.0, 0.0, 8.276036], [-0.0, 0.0, 11.062069], [-0.0, 2.316042, 12.338105]]}}, "alignment": "type II, with electrons in ZrNCl and holes in InSe, 1.93 eV apart", "barriers_from_first_into_second_eV": {"electron": 0.457, "hole": -0.951}, "stack": {"principal_strains": [[-0.0181, -0.0181], [0.0191, 0.0191]], "spacing_A": 3.461, "rigid_binding_meV_per_A2": 11.45, "rise_of_second_sheet_by_the_dipole_eV": 0.066, "before_relaxing": {"symbols": ["Cl", "Zr", "N", "N", "Zr", "Cl", "Cl", "Zr", "N", "N", "Zr", "Cl", "Cl", "Zr", "N", "N", "Zr", "Cl", "Cl", "Zr", "N", "N", "Zr", "Cl", "Se", "In", "In", "Se", "Se", "In", "In", "Se", "Se", "In", "In", "Se"], "cell": [[7.080955, 0.0, 0.0], [-3.540478, 6.132287, 0.0], [0.0, 0.0, 28.84642]], "positions": [[1.770239, 1.022048, 7.0], [0.0, 0.0, 8.803427], [0.0, 2.044096, 9.259078], [0.0, 0.0, 10.973237], [0.0, 2.044096, 11.428889], [1.770239, 1.022048, 13.232315], [0.0, 4.088191, 7.0], [-1.770239, 3.066143, 8.803427], [-1.770239, 5.110239, 9.259078], [-1.770239, 3.066143, 10.973237], [-1.770239, 5.110239, 11.428889], [0.0, 4.088191, 13.232315], [5.310717, 1.022048, 7.0], [3.540477, 0.0, 8.803427], [3.540478, 2.044096, 9.259078], [3.540477, 0.0, 10.973237], [3.540478, 2.044096, 11.428889], [5.310717, 1.022048, 13.232315], [3.540478, 4.088191, 7.0], [1.770239, 3.066143, 8.803427], [1.770239, 5.110239, 9.259078], [1.770239, 3.066143, 10.973237], [1.770239, 5.110239, 11.428889], [3.540478, 4.088191, 13.232315], [2.670318, 0.17, 21.84642], [3.850477, 2.214096, 20.570384], [3.850477, 2.214096, 17.784351], [2.670318, 0.17, 16.508315], [-0.870159, 2.214096, 21.84642], [0.31, 4.258191, 20.570384], [0.31, 4.258191, 17.784351], [-0.870159, 2.214096, 16.508315], [2.670318, 4.258191, 21.84642], [0.31, 0.17, 20.570384], [0.31, 0.17, 17.784351], [2.670318, 4.258191, 16.508315]]}, "relaxed": {"symbols": ["Cl", "Zr", "N", "N", "Zr", "Cl", "Cl", "Zr", "N", "N", "Zr", "Cl", "Cl", "Zr", "N", "N", "Zr", "Cl", "Cl", "Zr", "N", "N", "Zr", "Cl", "Se", "In", "In", "Se", "Se", "In", "In", "Se", "Se", "In", "In", "Se"], "cell": [[7.080955, 0.0, 0.0], [-3.540478, 6.132287, 0.0], [0.0, 0.0, 29.073131]], "positions": [[1.770424, 1.022188, 7.000019], [-8.1e-05, 0.000292, 8.825411], [0.000453, 2.044291, 9.304755], [-0.00038, 0.000581, 11.032386], [0.000346, 2.043816, 11.512942], [1.763553, 1.028092, 13.334658], [1.2e-05, 4.088455, 7.0], [5.31103, 3.066127, 8.825402], [-1.7703, 5.110192, 9.304981], [5.312077, 3.065673, 11.032768], [-1.770819, 5.110345, 11.511673], [0.002065, 4.090109, 13.345554], [5.310711, 1.022316, 7.000011], [3.540435, 0.000188, 8.825425], [3.540562, 2.044381, 9.305223], [3.540093, -0.000106, 11.033076], [3.540571, 2.044526, 11.511096], [5.306452, 1.016223, 13.339062], [3.540457, 4.088381, 7.000001], [1.770202, 3.066448, 8.825391], [1.769945, 5.110662, 9.304917], [1.769821, 3.066881, 11.03274], [1.770513, 5.110796, 11.512258], [3.549324, 4.08674, 13.327437], [2.670275, 0.171193, 22.072099], [3.851523, 2.214853, 20.834412], [3.852175, 2.211381, 18.033283], [2.673899, 0.164926, 16.796433], [-0.870769, 2.214507, 22.073131], [0.309854, 4.255677, 20.834368], [0.308144, 4.257046, 18.038828], [-0.866965, 2.217895, 16.793173], [2.670351, 4.258368, 22.072176], [0.309812, 0.168851, 20.835285], [0.309787, 0.171091, 18.033701], [2.663043, 4.258632, 16.803247]]}}, "notes_on_the_results": {"warnings": ["One barrier is too near zero for this method to settle the type of alignment."]}, "run_times": ["r²SCAN+rVV10 relaxation of a free sheet in VASP, on 9×9 k-points (6 atoms): 599 s on 16 vCPUs (AMD EPYC).", "r²SCAN and HSE06 bands of a free sheet in VASP, on 18×18 k-points (6 atoms): 616 s on 16 vCPUs (AMD EPYC).", "r²SCAN bands of a free sheet with spin–orbit coupling in VASP, on 36×36 k-points (6 atoms): 454 s on 16 vCPUs (AMD EPYC).", "r²SCAN+rVV10 relaxation of a free sheet in VASP, on 8×8 k-points (4 atoms): 367 s on 16 vCPUs (AMD EPYC).", "r²SCAN and HSE06 bands of a free sheet in VASP, on 12×12 k-points (4 atoms): 353 s on 16 vCPUs (AMD EPYC).", "r²SCAN bands of a free sheet with spin–orbit coupling in VASP, on 24×24 k-points (4 atoms): 667 s on 16 vCPUs (AMD EPYC).", "r²SCAN+rVV10 search for the stack's spacing in VASP, on 3×3 k-points (36 atoms): 3,615 s on 16 vCPUs (AMD EPYC).", "r²SCAN+rVV10 relaxation of the stack in VASP, on 3×3 k-points (36 atoms): 1,488 s on 16 vCPUs (Intel Xeon).", "r²SCAN+rVV10 energy and dipole of the stack in VASP, on 3×3 k-points (36 atoms): 527 s on 16 vCPUs (AMD EPYC).", "r²SCAN+rVV10 energy and dipole of the stack's lower sheet in VASP, on 3×3 k-points (24 atoms): 264 s on 16 vCPUs (AMD EPYC).", "r²SCAN+rVV10 energy and dipole of the stack's upper sheet in VASP, on 3×3 k-points (12 atoms): 208 s on 16 vCPUs (AMD EPYC)."]}